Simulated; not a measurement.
{"formula": "BaAgAs", "space_group": "P-6m2", "property": "optical response and colour of a metal", "method": {"name": "r²SCAN+rVV10", "program": "dft", "known_error": "In our tests on 21 metals, its reflectance near 633 nm missed the measured one by 4 percentage points in the median, but by 19 to 28 in copper, TiN and AuAl₂, and in an earlier test by 38 in VN."}, "notes": ["The spectrum is that of independent particles, without local fields or spin–orbit coupling. The free electrons' damping isn't calculated, but taken as 0.1 eV. The transitions between bands are smeared by 0.1 eV, and their lifetimes, which would smooth peaks and dips, are left out.", "A reflectance is a flat surface's at normal incidence, and the colour is that of its mirror reflection in daylight. They and ε are means over polarisations. The film is free-standing and has that mean ε, and the sunlight is AM1.5G. The sphere is far smaller than the wavelength, and a value for a range is a mean over photon energy.", "r²SCAN+rVV10 puts the filled d bands of Ag too high, so any transitions from them begin too low, in a true metal by some tenths of an eV."], "caution": "Some of these results are doubtful; see the notes after them.", "structure": {"cell": {"a": 4.564, "c": 4.563}, "sites": [["Ba", "1a", 0, 0, 0], ["Ag", "1d", "1/3", "2/3", 0.5], ["As", "1f", "2/3", "1/3", 0.5]], "relaxed_in": "r²SCAN+rVV10", "starting_structure": "a calculated one from the Alexandria database"}, "values": {"unscreened_plasma_energy_of_free_electrons_eV": null, "polarisation_of_plasmon_and_onset": "none, as they are those of the mean ε", "lowest_plasmon_eV": null, "interband_onset_eV": 0.72, "reflectance_percent": {"450 nm": 37, "550 nm": 52, "633 nm": 43, "650 nm": 42}, "permittivity_at_633_nm": {"ε1": 20, "ε2": 9.4}, "interband_ε2": {"0.5 eV": 0.01, "0.75 eV": 1.4, "1 eV": 3.1, "1.25 eV": 3.5, "1.5 eV": 4.0, "2 eV": 11, "3 eV": 8.1, "5 eV": 6.5}, "colour_CIELAB": {"L*": 75, "a*": -9, "b*": 12, "C*": 15}, "sunlight_absorbed_by_an_opaque_piece_percent": 61, "daylight_through_a_10_nm_film_percent": 23, "width_of_hyperbolic_range_eV": 0.0, "absorption_of_a_small_sphere_in_water_um2_per_um3": {"400 to 700 nm": 12, "700 to 1350 nm": 1.2}, "mean_interband_ε2_from_800_to_2500_nm": 2.5}, "ground_state": {"method": "r²SCAN+rVV10", "program": "dft", "energy_above_hull_meV_per_atom": 26, "magnetic_order": "none"}, "notes_on_the_results": {"notes": ["In this method it is a semimetal, whose few free carriers depend on how the Fermi level is smeared. Their plasma energy comes out about 0.3 eV (0.3 across c and 0.1 along c), which is too rough to count as a value, and the plasmon gets none either.", "Up to 8 eV, the mean ε₂ of the transitions between bands has local peaks of 25 at 2.2 eV and 12 at 3.9 eV. It first reaches 1 at 0.72 eV.", "At 633 nm, depending on the polarisation, it reflects 46% across c and 36% along c, a contrast of 10 points.", "The absorption of a small sphere of it in water has no strong, clear peak between 0.5 and 5 eV, but rises to 79 μm² per μm³ by 5 eV. The sphere's plasmon needs ε₁ near −3.5 and a small ε₂.", "From 4.06 eV to 4.66 eV, ε₁ is negative for one polarisation and positive for another, and that is the widest of several such stretches. But to count as hyperbolic it has to be larger in size than ε₂ in both, and no such range is 0.05 eV wide. Within that stretch it comes nearest at 4.47 eV, where ε is −1.5 + 8.4i across c and 2.3 + 12i along c.", "The remaining notes are on the crystal's structure and ground state.", "The crystal lies 26 meV per atom above another structure of this formula, a measured one (COD 7209304) in space group P6_3/mmc.", "The ground state's bands, in r²SCAN+rVV10, touch or overlap only slightly, and that functional can close a real gap."]}, "run_times": {"this_property": ["r²SCAN+rVV10 single point with independent-particle optics (3 atoms, 10×10×10 k-mesh, 52 bands, k·p interpolation between the k-points): 37 s on 4 vCPUs (Intel Xeon)."]}}